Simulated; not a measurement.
{"formula": "MgNiIn5", "space_group": "P4/mmm", "property": "electric field gradients and quadrupole couplings", "method": {"name": "r²SCAN", "program": "our DFT code", "known_error": "In our tests on 74 crystals, 83 quadrupole couplings of various elements lay typically 10% from the measured ones, and within 25% four times in five, though small ones can be far off."}, "notes": ["The gradients are for atoms at rest. Vzz is the tensor's principal value of largest size. A coupling is the size of eQVzz/h, for the isotope's tabulated quadrupole moment Q (Stone, IAEA, INDC(NDS)-0833, 2021). A site's number counts its element's sites in the structure's order.", "Spin–orbit coupling is left out, which can move the gradients at and beside In. In our tests it moved some heavy elements' by next to nothing, and Bi's in Bi₂Se₃ by over half.", "The gradient at Ni is less sure than the known error says. In our repeats of gradients over 0.3 × 10²¹ V/m² that passed our other checks, our DFT code's and VASP's sizes differed by over a quarter at 17 of 48 sites of Ni and 12 of 44 of Ir, against 4% of all others."], "caution": "Some of these results are doubtful; see the notes after them.", "values": {"sites": {"Mg": {"Vzz_1e21_V_per_m2": 0.67, "asymmetry": 0.0, "isotope": "25Mg", "quadrupole_coupling_size_MHz": 3.23, "highest_NQR_line_MHz": 0.97}, "Ni": {"Vzz_1e21_V_per_m2": -0.41, "asymmetry": 0.0, "isotope": "61Ni", "quadrupole_coupling_size_MHz": 1.6, "highest_NQR_line_MHz": 0.801}, "In1": {"Vzz_1e21_V_per_m2": 3.26, "asymmetry": 0.0, "Vzz_axis": "along c", "isotope": "115In", "quadrupole_coupling_size_MHz": 60.8, "highest_NQR_line_MHz": 10.1}, "In2": {"Vzz_1e21_V_per_m2": 11.6, "asymmetry": 0.85, "Vzz_axis": "at right angles to c", "isotope": "115In", "quadrupole_coupling_size_MHz": 216, "highest_NQR_line_MHz": 33.9}}}, "structure": {"cell": {"a": 4.469, "c": 7.727}, "sites": [["Mg", "1a", 0, 0, 0], ["Ni", "1b", 0, 0, 0.5], ["In", "1c", 0.5, 0.5, 0], ["In", "4i", 0, 0.5, 0.3042]], "relaxed_in": "r²SCAN", "starting_structure": "a calculated one from the Alexandria database"}, "ground_state": {"method": "r²SCAN", "program": "our DFT code", "energy_above_hull_meV_per_atom": 56, "magnetic_order": "none"}, "notes_on_the_results": {"notes": ["By Löwdin's projections, In1's p orbital along the axis of Vzz holds 0.65 electrons, and the two across it 0.83 each on average; In2's p orbital along the axis of Vzz holds 0.57 electrons, and the two across it 0.77 each on average. These counts move charge from anions to cations, so they compare only between sites with like neighbours, and to about 0.03 electron. In our tests such counts followed large changes of a gradient, but not always those of about 10%.", "At Mg and Ni, a coarser mesh of k-points may change the gradient by up to a quarter, or by 0.04 × 10²¹ V/m² where it is small.", "Where the asymmetry is near 1, Vzz's sign and axis say little."]}, "run_times": {"this_property": ["Our DFT code, r²SCAN single point with electric field gradients (7 atoms, 2,592 k-points): 15 s on 16 vCPUs (AMD EPYC).", "Our DFT code, r²SCAN single point with electric field gradients (7 atoms, 1,210 k-points): 20 s on 4 vCPUs (AMD EPYC).", "Our DFT code, r²SCAN single point (7 atoms, 576 k-points): 21 s on 4 vCPUs (AMD EPYC).", "Together these used 6.7 vCPU-minutes."]}}